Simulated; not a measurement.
{"formula": "Si3N4", "space_group": "P31c", "property": "a dopant's or impurity's charge states, levels and formation energy", "of": {"defect": "S on N's site", "site": ["N", "6c", 0.0034, 0.6852, 0.0387]}, "series": ["Guests on N's site in Si3N4 (P31c)", "S on N's site in different crystals"], "results": {"r²SCAN": {"method": {"name": "r²SCAN supercell at one k-point, searched from several starting structures in PBEsol, corrected for its size, and set against HSE06's band edges, with the energies of the states that are stable or nearly so from a larger supercell of 168 atoms", "program": "VASP 6.6.1 for the supercells and the alignment of the band edges, and our DFT code for the host's permittivities, gap in HSE06 and competing phases, with our own scripts for the search, the relaxations and the size correction", "known_error": "As it's run here, 16 levels of single donors were 0.12 eV from measured ones on average, or 39% of their mean depth. It gave no value for 4 more, which may be the harder ones. The tests of the method as it's run here weren't blind: the calculation, and our rules for which values count, were refined after results on those cases had been seen, though nothing was fitted to them. With earlier builds and no larger supercell, a blind test missed our pass mark on 20 donors, whose depths were 0.15 eV from measured ones on average (75% of the mean depth). Formation energies were checked only for 8 interstitial 3d metals in Si, and were 0.43 eV (16%) from measured ones on average, and mostly too low.", "formation_energies": "They are VASP's, all lowered by 0.15 eV, which is our DFT code's difference from it on single points at a charge of +1, each with its own elements. That is because VASP's PAW files here are lighter."}, "values": {"host_band_gap_in_HSE06_eV": 6.13, "stable_charges": null, "transition_levels": [{"charges": "+1/0", "above_valence_band_eV": null, "below_conduction_band_eV": null}, {"charges": "0/-1", "above_valence_band_eV": null, "below_conduction_band_eV": null}, {"charges": "-1/-2", "above_valence_band_eV": 5.21, "below_conduction_band_eV": 0.92}, {"charges": "-2/-3", "above_valence_band_eV": 5.22, "below_conduction_band_eV": 0.91}], "formation_energy_with_fermi_level_at_valence_band_top_eV": {"+1": 0.0, "0": null, "-1": 8.6, "-2": 13.81, "-3": 19.03, "-4": 25.35, "-5": 32.04}, "formation_energy_with_fermi_level_in_mid_gap_eV": 3.06, "growth_for_these_energies": {"favours_the_defect": "most", "chemical_potentials_from_elements_at_0_K_eV": {"S": -1.14, "N": -2.23}, "in_equilibrium_with": ["elemental Si", "solid SiS₂ from the Materials Project"]}, "unpaired_electrons": {"+1": 0, "0": 1, "-1": 0, "-2": 1, "-3": 0}}, "bader_charges": {"method": "Bader's partition of r²SCAN's density in our DFT code, on VASP's structures and spins, in units of e. They are usually much smaller than formal charges.", "by_the_cell's_charge": {"+1": {"guest": -1.58, "atom_that_it_replaces": -2.41, "nearest_neighbours": [{"element": "Si", "count": 3, "mean_charge": 3.16, "in_the_perfect_crystal": 3.21}]}, "−1": {"guest": -1.54, "atom_that_it_replaces": -2.41, "nearest_neighbours": [{"element": "Si", "count": 2, "mean_charge": 3.15, "in_the_perfect_crystal": 3.21}]}, "−2": {"guest": -1.44, "atom_that_it_replaces": -2.41, "nearest_neighbours": [{"element": "Si", "count": 2, "mean_charge": 2.59, "in_the_perfect_crystal": 3.21}]}, "−3": {"guest": -1.37, "atom_that_it_replaces": -2.41, "nearest_neighbours": [{"element": "Si", "count": 3, "mean_charge": 2.53, "in_the_perfect_crystal": 3.21}, {"element": "N", "count": 3, "mean_charge": -2.4, "in_the_perfect_crystal": -2.41}]}}}, "second_code": {"method": "Our DFT code repeated the stable states in r²SCAN as single points on VASP's structures and spins, with its own PAW files and its own energies of the elements. It then searched each for a lower electronic state, with the spin free and the atoms held. The structures, the band edges, any change in a larger supercell and any hydrogen-like estimate are taken from the first calculation, so those aren't checked. For a localised carrier only the closed shell at its structure was repeated, since its energy is taken from that.", "levels_above_valence_band": {"(−1/−2)": {"VASP_eV": 5.21, "dft_eV": 5.23, "difference_as_percent_of_the_gap": 0.3}, "(−2/−3)": {"VASP_eV": 5.22, "dft_eV": 5.18, "difference_as_percent_of_the_gap": -0.6}}, "formation_energy_from_the_elements_in_mid_gap": {"VASP_eV": 4.31, "dft_eV": 4.15, "difference_as_percent": -3.6}, "search_by_charge": {"+1": "It found no state more than 0.05 eV lower.", "−1": "It found no state more than 0.05 eV lower.", "−2": "It found no state more than 0.05 eV lower.", "−3": "It found no state more than 0.05 eV lower."}}, "g0w0": {"method": "Our DFT code ran G₀W₀ from r²SCAN, without spin–orbit coupling, on the host's own cell, with a k-mesh of 3×2×2, and on the defect's closed shells, with the supercell's 84 sites and one k-point. A closed shell's quasiparticle gives the level with the atoms held, and our own code corrects that for the cell's size, taking its charge as a point. VASP's energy of the relaxation that follows is added where an electron leaves, and subtracted where one arrives. A level that takes several electrons at once is the mean of its steps. These levels weren't converged in the cell's size or checked against measurements, and a d or f level can depend strongly on the functional from which G₀W₀ starts.", "host's_gap_eV": 6.94, "levels": {"(−1/−2)": {"r²SCAN's_level_as_percent_of_HSE06's_gap": 85, "G₀W₀'s_level_above_its_valence_band_eV": 5.79, "as_percent_of_its_gap": 83, "steps": [{"from_charge": -1, "to_charge": -2, "G₀W₀'s_level_with_the_atoms_held_eV": 7.4, "r²SCAN's_relaxation_energy_eV": 1.64, "change_in_a_larger_supercell_eV": 0.03}]}, "(−2/−3)": {"r²SCAN's_level_as_percent_of_HSE06's_gap": 85, "G₀W₀'s_level_above_its_valence_band_eV": 5.51, "as_percent_of_its_gap": 79, "steps": [{"from_charge": -3, "to_charge": -2, "G₀W₀'s_level_with_the_atoms_held_eV": 4.71, "r²SCAN's_relaxation_energy_eV": 0.85, "change_in_a_larger_supercell_eV": -0.04}]}}}}, "HSE06": {"method": {"name": "HSE06 supercell at one k-point, with the atoms relaxed from where r²SCAN left them after a search in PBEsol, and corrected for its size, with r²SCAN's changes of energy in a larger supercell of 168 atoms", "program": "Our DFT code, after the semilocal runs in VASP 6.6.1, with our own scripts for the search, the relaxations and the size correction", "known_error": "As it's run here, 19 levels of single donors were 0.10 eV from measured ones on average, or 32% of their mean depth. It gave no value for 1 more, which may be the harder ones. The tests of the method as it's run here weren't blind: the calculation, and our rules for which values count, were refined after results on those cases had been seen, though nothing was fitted to them. With an earlier build of VASP, no larger supercell and the atoms held, a blind test missed our pass mark on 20 donors, whose depths were 0.13 eV from measured ones on average (59% of the mean depth)."}, "values": {"host_band_gap_eV": 6.13, "stable_charges": [1, -1, -3], "transition_levels": [{"charges": "+1/-1", "above_valence_band_eV": 4.19, "below_conduction_band_eV": 1.94}, {"charges": "-1/-3", "above_valence_band_eV": 5.17, "below_conduction_band_eV": 0.97}]}}, "DD-RSH-CAM": {"method": {"name": "DD-RSH-CAM supercell at one k-point, with the atoms relaxed from where r²SCAN left them after a search in PBEsol, and corrected for its size, with r²SCAN's changes of energy in a larger supercell of 168 atoms", "program": "Our DFT code, after the semilocal runs in VASP 6.6.1, with our own scripts for the search, the relaxations and the size correction", "known_error": "As it's run here, 20 levels of single donors were 0.15 eV from measured ones on average, or 50% of their mean depth, and mostly too deep. The tests of the method as it's run here weren't blind: the calculation, and our rules for which values count, were refined after results on those cases had been seen, though nothing was fitted to them. With an earlier build of VASP, no larger supercell and the atoms held, a blind test missed our pass mark on 17 donors, whose depths were 0.19 eV from measured ones on average (79% of the mean depth)."}, "values": {"host_band_gap_eV": 7.26, "stable_charges": [1, -1, -3, -4], "transition_levels": [{"charges": "+1/-1", "above_valence_band_eV": 4.89, "below_conduction_band_eV": 2.37}, {"charges": "-1/-3", "above_valence_band_eV": 6.05, "below_conduction_band_eV": 1.21}, {"charges": "-3/-4", "above_valence_band_eV": 7.06, "below_conduction_band_eV": 0.2}]}}}, "agreement": "The functionals HSE06 and DD-RSH-CAM agree that this defect can turn positive (a donor level) or negative (an acceptor level), but not on its charges: in HSE06 it is stable at a charge of +1, −1 and −3; in DD-RSH-CAM at +1, −1, −3 and −4. A level counts here however deep it is, and needn't dope the crystal. The defect has no settled list of charges in r²SCAN. Of the levels that can be compared, (+1/−1) differs most: HSE06 and DD-RSH-CAM put it 68% and 67% of the way up their gaps, and differ by 1% of the gap. Levels that aren't settled in r²SCAN are left out of this comparison, and may differ more. These results aren't independent: the hybrids start from r²SCAN's structures and spins, or from each other's, and try no other charge, and r²SCAN takes HSE06's band edges.", "formation_energy_from_the_elements_in_mid_gap": {"about": "The guest comes from its element at 0 K, and any atom that it replaces returns to its own, so no compound limits their chemical potentials. The Fermi level is in the middle of HSE06's gap, and each method has its own lowest charge there. The elements have r²SCAN's structures and magnetic orders in each method, but for weak moments and moves worth under 0.05 eV, and any change that r²SCAN found in a larger supercell is added in each. Unless it's noted otherwise, the r²SCAN and rev-vdW-DF2 values are VASP's, shifted by our DFT code's difference from it on single points in r²SCAN. The HSE06 value comes from the same code and supercells as its levels, with no dispersion forces. The rev-vdW-DF2 value comes from single points in VASP on r²SCAN's structures and spins, at each charge within 0.5 eV of the lowest in r²SCAN. HSE06's and rev-vdW-DF2's formation energies haven't been checked against measurements.", "r²SCAN": {"program": "VASP, shifted towards our DFT code", "charge": 1, "energy_eV": 4.15}, "HSE06": {"program": "our DFT code", "charge": 1, "energy_eV": 4.0, "by_charge_with_fermi_level_at_valence_band_top_eV": {"+1": 0.94, "−1": 9.32, "−3": 19.65}}, "rev-vdW-DF2": {"program": "VASP, shifted towards our DFT code", "charge": 1, "energy_eV": 4.13}, "agreement": {"on_the_sign": "they agree", "spread_eV": 0.15, "spread_as_percent_of_the_mean_size": 4}}, "explaining_quantities": {"about": "These are for the first supercell, and the charges that came out stable, except those whose energy is only an estimate. Each functional relaxes from the last one's structure, and stops once it's predicted to gain under 8 meV more (16 in r²SCAN, after its first step), so distances may be a few hundredths of an Å off its own minimum, or still the last one's. One k-point can split bonds that should be equal, by as much as 6% for a soft centre in a narrow gap, and so a splitting of that size doesn't show a real distortion. A guest's move off its site may be false too. Orbitals are Kohn–Sham ones at the supercell's one k-point, which misses the band edges, and count from that functional's own valence-band top with no correction for the cell's charge, so they aren't transition levels. The nearest atoms needn't all be bonded.", "host_band_edges_on_r²SCAN's_structure_with_the_mean_potentials_aligned": {"r²SCAN": {"valence_band_top_eV": 0.0, "conduction_band_bottom_eV": 5.33}, "HSE06": {"valence_band_top_eV": -0.71, "conduction_band_bottom_eV": 5.42}}, "host_static_permittivity_in_r²SCAN_principal_values": [7.6, 7.8, 7.8], "r²SCAN": {"moments_and_shares": "within VASP's atomic spheres", "nearest_atoms_of_the_replaced_atom_Å": {"Si": [1.72, 1.74, 1.74]}, "by_charge": {"+1": {"is_settled": false, "nearest_atoms_Å": {"Si": [2.08, 2.12, 2.14]}, "guest_off_its_site_Å": 0.47, "largest_move_of_a_host_atom_Å": 0.36, "the_cell's_moment_μB": 0, "highest_filled_orbital": {"eV": -0.17, "percent_on_the_guest": 1}, "lowest_empty_orbital": {"eV": 4.93, "percent_on_the_guest": 6}}, "0": {"is_settled": false, "nearest_atoms_Å": {"Si": [2.07, 2.1, 2.39]}, "guest_off_its_site_Å": 0.95, "largest_move_of_a_host_atom_Å": 0.3, "percent_of_the_trapped_carrier_on_the_guest": 25}, "-1": {"is_settled": false, "nearest_atoms_Å": {"Si": [2.05, 2.06, 2.53]}, "guest_off_its_site_Å": 0.36, "largest_move_of_a_host_atom_Å": 0.91, "the_cell's_moment_μB": 0, "highest_filled_orbital": {"eV": 2.18, "percent_on_the_guest": 0}, "lowest_empty_orbital": {"eV": 5.35, "percent_on_the_guest": 2}}, "-2": {"is_settled": false, "nearest_atoms_Å": {"Si": [2.13, 2.2], "N": [2.64]}, "guest_off_its_site_Å": 1.81, "largest_move_of_a_host_atom_Å": 0.36, "the_cell's_moment_μB": 1, "moment_on_the_guest_μB": 0.09, "highest_filled_orbital": {"eV": 2.97, "percent_on_the_guest": 21}, "lowest_empty_orbital": {"eV": 4.13, "percent_on_the_guest": 16}}, "-3": {"is_settled": false, "nearest_atoms_Å": {"Si": [2.25, 2.28, 2.66], "N": [2.67, 2.69, 2.73]}, "guest_off_its_site_Å": 1.94, "largest_move_of_a_host_atom_Å": 0.43, "the_cell's_moment_μB": 0, "highest_filled_orbital": {"eV": 3.04, "percent_on_the_guest": 20}, "lowest_empty_orbital": {"eV": 4.84, "percent_on_the_guest": 9}}}}, "HSE06": {"moments_and_shares": "Hirshfeld's and Voronoi's, in our DFT code", "nearest_atoms_of_the_replaced_atom_Å": {"Si": [1.72, 1.74, 1.74]}, "by_charge": {"+1": {"nearest_atoms_Å": {"Si": [2.11, 2.14, 2.15]}, "guest_off_its_site_Å": 0.5, "largest_move_of_a_host_atom_Å": 0.36, "the_cell's_moment_μB": 0, "highest_filled_orbital": {"eV": -0.18, "percent_on_the_guest": 1}, "lowest_empty_orbital": {"eV": 5.8, "percent_on_the_guest": 13}}, "-1": {"nearest_atoms_Å": {"Si": [2.07, 2.07, 2.53]}, "guest_off_its_site_Å": 0.37, "largest_move_of_a_host_atom_Å": 0.92, "the_cell's_moment_μB": 0, "highest_filled_orbital": {"eV": 2.27, "percent_on_the_guest": 0}, "lowest_empty_orbital": {"eV": 6.17, "percent_on_the_guest": 7}}, "-3": {"nearest_atoms_Å": {"Si": [2.23, 2.28, 2.68], "N": [2.67, 2.7, 2.73]}, "guest_off_its_site_Å": 1.94, "largest_move_of_a_host_atom_Å": 0.42, "the_cell's_moment_μB": 0, "highest_filled_orbital": {"eV": 3.25, "percent_on_the_guest": 16}, "lowest_empty_orbital": {"eV": 5.61, "percent_on_the_guest": 7}}}}, "DD-RSH-CAM": {"moments_and_shares": "Hirshfeld's and Voronoi's, in our DFT code", "nearest_atoms_of_the_replaced_atom_Å": {"Si": [1.72, 1.74, 1.74]}, "by_charge": {"+1": {"nearest_atoms_Å": {"Si": [2.09, 2.13, 2.14]}, "guest_off_its_site_Å": 0.48, "largest_move_of_a_host_atom_Å": 0.37, "the_cell's_moment_μB": 0, "highest_filled_orbital": {"eV": -0.18, "percent_on_the_guest": 1}, "lowest_empty_orbital": {"eV": 6.9, "percent_on_the_guest": 14}}, "-1": {"nearest_atoms_Å": {"Si": [2.07, 2.07, 2.54]}, "guest_off_its_site_Å": 0.36, "largest_move_of_a_host_atom_Å": 0.92, "the_cell's_moment_μB": 0, "highest_filled_orbital": {"eV": 2.45, "percent_on_the_guest": 0}, "lowest_empty_orbital": {"eV": 7.28, "percent_on_the_guest": 6}}, "-3": {"nearest_atoms_Å": {"Si": [2.22, 2.29, 2.7], "N": [2.67, 2.69, 2.72]}, "guest_off_its_site_Å": 1.93, "largest_move_of_a_host_atom_Å": 0.41, "the_cell's_moment_μB": 0, "highest_filled_orbital": {"eV": 3.58, "percent_on_the_guest": 16}, "lowest_empty_orbital": {"eV": 6.75, "percent_on_the_guest": 7}}, "-4": {"nearest_atoms_Å": {"Si": [2.33, 2.33, 2.44], "N": [2.63, 2.72, 2.77]}, "guest_off_its_site_Å": 2.11, "largest_move_of_a_host_atom_Å": 0.44, "the_cell's_moment_μB": 1, "moment_on_the_guest_μB": 0.09, "highest_filled_orbital": {"eV": 4.43, "percent_on_the_guest": 11}, "lowest_empty_orbital": {"eV": 6.68, "percent_on_the_guest": 7}}}}}, "structure": {"host": {"relaxed_in": "r²SCAN", "relaxed_by": "our DFT code", "cell": {"a": 7.753, "c": 5.62}, "sites": [["Si", "6c", 0.082, 0.5124, 0], ["Si", "6c", 0.0863, 0.8328, 0.2922], ["N", "2a", 0, 0, 0.2929], ["N", "2b", "1/3", "2/3", 0.9444], ["N", "6c", 0.0034, 0.6852, 0.0387], ["N", "6c", 0.0456, 0.3902, 0.2727]], "starting_structure": "a calculated one from the Materials Project"}, "defect_in_r²SCAN": {"supercell_vectors_Å": [[3.876, -6.714, 5.62], [-7.753, 0.0, 5.62], [-3.876, -6.714, -5.62]], "the_16_nearest_atoms_from_the_guest_by_charge_Å": {"+1, not settled": [["Si", -0.79, 0.83, -1.73], ["Si", 0.38, 1.45, 1.5], ["Si", 1.84, -1.03, -0.36], ["N", 1.8, -1.67, 1.25], ["N", -2.24, -0.09, -1.72], ["N", 0.3, 0.35, 2.79], ["Si", 0.63, -1.35, 2.51], ["N", 1.33, -2.0, -1.68], ["N", -2.68, 0.16, 1.18], ["N", -0.98, 2.48, 1.33], ["N", 0.26, 0.33, -2.97], ["N", 2.93, 0.25, -0.65], ["N", -0.98, 2.5, -1.52], ["N", -0.95, -1.98, 2.18], ["N", 1.89, 2.18, 1.2], ["Si", 2.7, 1.93, -0.33]], "0, not settled": [["Si", -0.52, 1.19, -1.62], ["Si", 1.99, -0.58, -0.29], ["Si", 0.72, 1.82, 1.37], ["N", -2.06, 0.39, -1.7], ["N", 2.09, -1.28, 1.3], ["N", -2.45, 0.55, 1.25], ["N", -0.67, -1.58, 2.28], ["N", 1.7, -1.61, -1.64], ["Si", 0.92, -0.93, 2.55], ["N", 0.58, 0.77, 2.78], ["N", 0.56, 0.75, -2.88], ["Si", -3.05, 0.01, -0.32], ["N", -0.69, 2.87, 1.38], ["N", 3.16, 0.64, -0.55], ["N", -0.69, 2.87, -1.45], ["Si", -2.05, -0.56, 2.53]], "-1, not settled": [["Si", 1.72, -1.1, -0.24], ["Si", 0.39, 1.27, 1.57], ["Si", -1.13, 0.81, -2.12], ["N", -2.21, -0.45, -1.54], ["N", 0.36, 0.19, -2.87], ["N", 1.83, -1.81, 1.35], ["N", -0.98, 2.31, 1.46], ["N", 0.31, 0.2, 2.89], ["N", -1.0, 2.39, -1.39], ["N", 1.32, -2.16, -1.53], ["N", 2.94, 0.08, -0.52], ["N", -2.7, -0.01, 1.32], ["Si", 0.63, -1.5, 2.59], ["N", 1.92, 2.02, 1.34], ["Si", 2.71, 1.76, -0.21], ["N", -0.95, -2.12, 2.27]], "-2, not settled": [["Si", 2.09, 0.37, 0.02], ["Si", -0.09, 1.94, -1.04], ["N", -1.77, 1.31, -1.46], ["N", 2.14, -0.77, -1.43], ["N", -0.38, -0.8, 2.58], ["Si", -2.71, 0.82, -0.1], ["N", 2.43, -0.46, 1.54], ["N", -2.16, 1.39, 1.49], ["Si", 0.97, 2.49, 1.32], ["Si", 1.22, -0.13, 2.74], ["Si", 1.26, -0.12, -2.78], ["N", 0.87, 1.57, -2.55], ["N", -0.35, -0.73, -3.09], ["N", -3.08, -0.88, 0.12], ["N", 1.09, -3.05, 0.12], ["Si", -1.73, 0.26, 2.75]], "-3, not settled": [["Si", 2.19, 0.52, 0.09], ["Si", -0.03, 2.05, -1.0], ["Si", -2.52, 0.87, -0.07], ["N", -1.68, 1.44, -1.49], ["N", 2.22, -0.65, -1.38], ["N", -0.28, -0.73, 2.62], ["Si", 1.04, 2.46, 1.21], ["N", -2.07, 1.48, 1.54], ["N", 2.53, -0.41, 1.57], ["Si", 1.31, -0.06, 2.74], ["Si", 1.35, -0.03, -2.75], ["N", -3.0, -0.82, 0.13], ["N", -0.25, -0.66, -3.09], ["N", 0.97, 1.66, -2.53], ["N", 1.19, -2.98, 0.12], ["Si", -1.62, 0.34, 2.78]]}}}, "notes": {"on all the methods": ["Charges from +1 to −5 were calculated, in a supercell of 84 atoms whose images lie 9.6 Å apart. There, at one mean-value k-point, away from Γ, VASP relaxed 171 defect structures with PBEsol, and then, with r²SCAN, the best at each charge that the defect held. A relaxation stops, often at its first step in the second functional, once it is predicted to gain under 4 meV more in the first or 8 meV in the second (16 after its first step), and that gain is counted. One that runs out of steps may have up to 50 meV left. The size correction (after Kumagai and Oba) uses a static permittivity of 7.6 to 7.8 by axis. Of the structures in PBEsol, 64 began from random distortions on the reported site, at charges of +1, 0, −1, −2, −3 and −4. Where PBEsol left other forms near the best there, the lowest few were relaxed in r²SCAN too. Last, four in PBEsol began from the best structure of a nearby charge. That stage, with its finds carried to nearby charges, lowered the first supercell's own state by 0.27 eV at 0 and 0.30 eV at −1. Each of three sites of N had its own search through the charges. The numbers here are for the site N3, on which the defect costs least in r²SCAN, to within 0.05 eV, at a charge of −1. Of the four sites that N has, only three were calculated.", "The levels on the other sites are only for information, and are from r²SCAN's energies in the first supercell, counted from HSE06's valence-band top. On N4 it costs 0.05 eV less in mid-gap, and has (+1/−1) at 4.56 eV; (−1/−2) at 4.76 eV; (−2/−3) at 5.01 eV; (−3/−4) at 5.85 eV. On N1 it costs 0.60 eV more in mid-gap, and has (+1/−1) at 4.80 eV; (−1/−4) at 5.70 eV; (−4/−5) at 5.83 eV.", "Only the nearest neighbours are listed, so longer bonds may be left out.", "An element's sites are numbered in the order in which the structure lists them.", "Every value leaves out spin–orbit coupling, which in r²SCAN hardly changes the host's gap.", "The host was relaxed with its symmetry kept. On a coarser k-mesh that both codes took, VASP's gap with the supercell's PAW files differs from our DFT code's in HSE06 by +0.006 eV (+0.1%), and in DD-RSH-CAM by +0.043 eV (+0.6%). The conduction-band bottom is set by our DFT code's gap, so depths below it from VASP's cells would change by as much against VASP's own.", "DD-RSH-CAM's share of exact exchange comes from the electronic permittivity in r²SCAN, and wasn't made self-consistent. Fitted to the screening in the random-phase approximation on r²SCAN's bands, its inverse range is 1.46 Å⁻¹.", "The search can still miss a lower structure. In 91 settled defects of a random sample, twelve further random starting structures at each charge that they held lowered the least energy at some Fermi level by over 0.1 eV in 11, in r²SCAN's first supercell. The median of those falls was 0.4 eV (17% of the gap), and the largest 1.9 eV. Counting unstable charges too, 27 of 424 states fell by over 0.1 eV. This record's values include no such further random structures.", "At a charge of 0 and −1, the stage with random starts replaced the search's earlier state, for a gain of under 0.5 eV. That earlier state didn't go on to any larger supercell or hybrid, where it could be the lower. ", "To scale any error here, 0.1 eV is 1.6% of this crystal's gap in HSE06. The tests and other runs of ours that the methods' notes cite mostly used earlier builds of the programs."], "on r²SCAN": ["Aligned by the mean electrostatic potential, HSE06's valence-band top lies 0.71 eV below r²SCAN's, and its conduction-band bottom 0.09 eV above r²SCAN's, whose gap is 5.33 eV with the supercell's settings. Unless it is said below, a deep level stays put while those edges move, so its depth changes by that edge's shift.", "With r²SCAN, VASP also relaxed the states that are stable or nearly so in a larger supercell, of 168 atoms whose images lie 13.4 Å apart, and corrected them likewise. That changed their energies by −0.03 eV at +1, −0.05 eV at 0, +0.02 eV at 0 with the electron trapped, −0.01 eV at −1, +0.03 eV at −2, −0.02 eV at −3 and −0.05 eV at −4. The results include those changes, while the structures and the relaxation that follows a capture are the first cell's. Any other charge takes the change of the nearest one that was repeated without a trapped carrier. Counting from the valence-band top, the first cell alone gave (+1/0) at 4.23 eV; (0/−1) at 4.35 eV; (−1/−2) at 5.18 eV; (−2/−3) at 5.26 eV. Not all of that is settled.", "At a charge of +1, it has 3 Si at 2.08 to 2.14 Å, where N had 3 Si at 1.73 Å, and lies 0.5 Å off the site. At a charge of −1, it has 2 Si at 2.05 Å, where N had 3 Si at 1.73 Å (of which 1 Si is now 2.53 Å away), and lies 0.4 Å off the site, and one Si atom has moved 0.9 Å away from the defect's site. At a charge of −2, with one unpaired electron and 60% of the atoms' spin on two Si and one S, it has 2 Si at 2.13 to 2.20 Å, where N had 3 Si at 1.73 Å (of which 1 Si is now 2.98 Å away), and lies 1.8 Å off the site. At a charge of −3, it has 3 Si at 2.25 to 2.66 Å and 3 N at 2.67 to 2.73 Å, where N had 3 Si at 1.73 Å and 1 N at 2.89 Å (of which 1 Si is now 2.93 Å away), and lies 1.9 Å off the site. At a charge of 0 the defect has the localised electron. 34% of its orbital is on one Si, with 25% on one S and 13% on one N nearby. The Si's 3 bonds to N, of 1.71 Å, lengthen by between 0.03 and 0.06 Å, and its bond to S, of 2.12 Å, lengthens by 0.27 Å. The Si moves 0.21 Å relative to those neighbours.", "The following capture's numbers are only for information, and aren't settled, since the energy of one of its two charges isn't. At a charge of 0 the defect can capture a hole from the valence-band top, which frees 4.28 eV. The atoms then move, by 3.4 amu^½ Å in mass-weighted distance, and give 1.83 eV to phonons, so the emission peaks at 2.46 eV. Of that relaxation, 0.26 eV is the correction for the cell's size, mostly for the ions' polarisation beyond it. The motion and its forces are only those within the cell. By the forces that set off that motion, the phonons' mean energy is 62 meV, and so the Huang–Rhys factor is 29. That makes the band 0.79 eV wide at half its height in the cold, and 0.87 eV at 300 K. The two states' parabolas cross 0.82 eV up, which is the classical barrier to capture without light. Any error in HSE06's gap passes into these energies.", "At a charge of 0 the electron is loosely trapped. In our tests such ones came out up to 1.1 eV deeper than in HSE06, so that charge's energy and levels aren't settled.", "These numbers aren't settled, and are only for information. The charges that came out stable are +1, 0, −1, −2 and −3. With the Fermi level at the valence-band top, the formation energy came out at 4.28 eV at a charge of 0. A localised carrier's energy is from an orbital of the distorted cell without it, and moves with its band edge from r²SCAN to HSE06. Counted from the valence-band top, the runs put the level (+1/0) at 4.28 eV and the level (0/−1) at 4.32 eV.", "N₂ is taken as no richer than at 1000 K and 1 bar, and all else is at 0 K.", "The supercell's shape and volume were held, and the strain around this S reaches its images, so the formation energies may be too high or too low.", "The size correction reaches 5.0 eV in the first supercell, so the energy at a charge of −3, −4 and −5 is less sure. The charge −2 is stable by only 0.01 eV, which is within this method's error, so it may not be stable at all. HSE06 often makes so wide a gap too narrow, by a few tenths of an eV or, in the widest, by over 2 eV, so levels may lie further from one edge or both than is given, and one just inside the true gap may be missed. The edges' error also passes into the formation energies of charged states, and of those with a shallow or localised carrier.", "The chemical potentials rest on energies at 0 K in r²SCAN, by our DFT code, of the elements, the host and any competing phases, each relaxed within its symmetry and searched for lower magnetic states in small cells. Those phases were picked from lists of known and predicted crystals by earlier calculations and learned potentials' estimates, so one may have been missed. Unmeasured cells that seem to be only the host with a little of the guest weren't counted."], "on HSE06": ["Our DFT code then relaxed the perfect cell and eight of the defect's structures in HSE06, on the same lattice. The perfect cell's atoms moved by up to 0.01 Å, which gained 0.01 eV, and the defect's structures were given the same moves beforehand. The valence-band top and the gap of 6.13 eV are HSE06's by our DFT code for the crystal's own cell, whose atoms were relaxed likewise, but on a k-mesh and with its symmetry kept. That hardly changed the gap.", "At each structure's end our DFT code searched for a lower electronic state, with the net spin free. The atoms were held in that search, so it can miss a state that is lower only once they have moved. For the states that count it found none more than 0.03 eV lower.", "With r²SCAN, VASP also relaxed the states that are stable or nearly so in a larger supercell, of 168 atoms whose images lie 13.4 Å apart, and corrected them likewise. That changed their energies by −0.03 eV at +1, +0.02 eV at 0, −0.01 eV at −1, +0.03 eV at −2, −0.02 eV at −3 and −0.05 eV at −4. HSE06 wasn't run in that cell, and its energies at those charges are given the same changes. Any other charge takes the change of the nearest one that was repeated without a trapped carrier. Where its own electron is spread and not trapped, that state takes the change of the one without it.", "As the Fermi level rises through the gap, the defect's charge goes from +1 to −1, then −3. (+1/−1) lies 4.19 eV above the valence-band top and 1.94 eV below the conduction-band bottom. It takes more than one electron at once (negative U), and there the charge 0 lies 0.36 eV higher. (−1/−3) lies 5.17 eV above the valence-band top and 0.97 eV below the conduction-band bottom. It takes more than one electron at once (negative U), and there the charge −2 lies 0.12 eV higher.", "Counting from the valence-band top, the study from r²SCAN's energies, in the same gap, has (+1/0) at 4.28 eV; (0/−1) at 4.32 eV; (−1/−2) at 5.21 eV; (−2/−3) at 5.22 eV. That study's energy at a charge of 0 isn't plain r²SCAN's, whose self-interaction tends to spread a carrier. The trapped electron's energy is taken from its orbital, as calculated in the same structure without that carrier. Not all of that study's levels are settled.", "At a charge of +1, it has 3 Si at 2.11 to 2.15 Å, where N had 3 Si at 1.73 Å, and lies 0.5 Å off the site. At a charge of −1, it has 3 Si at 2.07 to 2.53 Å, where N had 3 Si at 1.73 Å, and lies 0.4 Å off the site, and one Si atom has moved 0.9 Å away from the defect's site. At a charge of −3, it has 3 Si at 2.23 to 2.68 Å and 2 N at 2.67 to 2.70 Å, where N had 3 Si at 1.73 Å and 1 N at 2.89 Å (of which 1 Si is now 2.92 Å away), and lies 1.9 Å off the site.", "The defect's own relaxation in HSE06 gained 0.01 eV at +1, 0.01 eV at 0, 0.02 eV at −1, 0.01 eV at −2, 0.02 eV at −3, 0.01 eV at −4 and 0.01 eV at −5. With self-interaction taken out, the study in r²SCAN traps an electron 1.85 eV from the conduction-band bottom, at a charge of 0. Methods can differ by half an eV or more on such a carrier, even on one structure.", "The following capture's numbers are only for information, and aren't settled, since one of its two states isn't counted as stable. At a charge of −1 the defect can capture a hole from the valence-band top, which frees 3.84 eV. The atoms then move, by 5.6 amu^½ Å in mass-weighted distance, and give 1.53 eV to phonons, so the emission peaks at 2.31 eV. Of that relaxation, 0.17 eV is the correction for the cell's size, mostly for the ions' polarisation beyond it. The motion and its forces are only those within the cell. By the forces that set off that motion, the phonons' mean energy is 83 meV, and so the Huang–Rhys factor is 18. That makes the band 0.84 eV wide at half its height in the cold, and 0.87 eV at 300 K. The two states' parabolas cross 0.87 eV up, which is the classical barrier to capture without light. Any error in HSE06's gap passes into these energies. This capture is at the level (0/−1), 3.84 eV above the valence-band top and 2.30 eV below the conduction-band bottom. That isn't among the levels above, since the state at a charge of 0 misses being stable by 0.36 eV where it comes nearest. In that state, with one unpaired electron and 34% of the atoms' spin on one Si, it has 3 Si at 2.07 to 2.36 Å, where N had 3 Si at 1.73 Å, and lies 0.4 Å off the site.", "HSE06 often makes so wide a gap too narrow, by a few tenths of an eV or, in the widest, by over 2 eV, so levels may lie further from one edge or both than is given, and one just inside the true gap may be missed."], "on DD-RSH-CAM": ["Our DFT code then relaxed the perfect cell and eight of the defect's structures in DD-RSH-CAM, on the same lattice. The perfect cell's atoms moved by up to 0.02 Å, which gained 0.04 eV, and the defect's structures were given the same moves beforehand. The valence-band top and the gap of 7.26 eV are DD-RSH-CAM's by our DFT code for the crystal's own cell, whose atoms were relaxed likewise, but on a k-mesh and with its symmetry kept. That widened the gap by 0.02 eV. DD-RSH-CAM's share of exact exchange falls from 100% at short range to 25% at long range, which is the inverse of the crystal's electronic permittivity, and is half way between at 0.3 Å.", "At each structure's end our DFT code searched for a lower electronic state, with the net spin free. The atoms were held in that search, so it can miss a state that is lower only once they have moved. For the states that count it found none more than 0.03 eV lower.", "With r²SCAN, VASP also relaxed the states that are stable or nearly so in a larger supercell, of 168 atoms whose images lie 13.4 Å apart, and corrected them likewise. That changed their energies by −0.03 eV at +1, +0.02 eV at 0, −0.01 eV at −1, +0.03 eV at −2, −0.02 eV at −3 and −0.05 eV at −4. DD-RSH-CAM wasn't run in that cell, and its energies at those charges are given the same changes. Any other charge takes the change of the nearest one that was repeated without a trapped carrier. Where its own electron is spread and not trapped, that state takes the change of the one without it.", "As the Fermi level rises through the gap, the defect's charge goes from +1 to −1, then −3, then −4. (+1/−1) lies 4.89 eV above the valence-band top and 2.37 eV below the conduction-band bottom. It takes more than one electron at once (negative U), and there the charge 0 lies 0.35 eV higher. (−1/−3) lies 6.05 eV above the valence-band top and 1.21 eV below the conduction-band bottom. It takes more than one electron at once (negative U), and there the charge −2 lies 0.23 eV higher. (−3/−4) lies 7.06 eV above the valence-band top and 0.20 eV below the conduction-band bottom.", "Counting from the valence-band top, the study from r²SCAN's energies, in HSE06's gap of 6.1 eV, has (+1/0) at 4.28 eV; (0/−1) at 4.32 eV; (−1/−2) at 5.21 eV; (−2/−3) at 5.22 eV. That puts (+1/0) 1.85 eV, (0/−1) 1.81 eV, (−1/−2) 0.92 eV and (−2/−3) 0.91 eV below HSE06's conduction-band bottom. That study's energy at a charge of 0 isn't plain r²SCAN's, whose self-interaction tends to spread a carrier. The trapped electron's energy is taken from its orbital, as calculated in the same structure without that carrier. Not all of that study's levels are settled.", "At a charge of +1, it has 3 Si at 2.09 to 2.14 Å, where N had 3 Si at 1.73 Å, and lies 0.5 Å off the site. At a charge of −1, it has 2 Si at 2.07 Å, where N had 3 Si at 1.73 Å (of which 1 Si is now 2.54 Å away), and lies 0.4 Å off the site, and one Si atom has moved 0.9 Å away from the defect's site. At a charge of −3, it has 3 Si at 2.22 to 2.70 Å and 2 N at 2.68 Å, where N had 3 Si at 1.73 Å and 1 N at 2.89 Å (of which 1 Si is now 2.92 Å away), and lies 1.9 Å off the site. At a charge of −4, with one unpaired electron and 58% of the atoms' spin on three Si and one S, it has 3 Si at 2.33 to 2.44 Å and 3 N at 2.63 to 2.77 Å, where N had 3 Si at 1.73 Å and 1 N at 2.89 Å (of which 1 Si is now 3.04 Å away), and lies 2.1 Å off the site.", "The defect's own relaxation in DD-RSH-CAM gained 0.02 eV at +1, 0.02 eV at 0, 0.03 eV at −1, 0.02 eV at −2, 0.03 eV at −3, 0.02 eV at −4 and 0.04 eV at −5. With self-interaction taken out, the study in r²SCAN traps an electron 1.85 eV from the conduction-band bottom, at a charge of 0. Methods can differ by half an eV or more on such a carrier, even on one structure.", "The following capture's numbers are only for information, and aren't settled, since one of its two states isn't counted as stable. At a charge of −1 the defect can capture a hole from the valence-band top, which frees 4.55 eV. The atoms then move, by 5.5 amu^½ Å in mass-weighted distance, and give 1.59 eV to phonons, so the emission peaks at 2.96 eV. Of that relaxation, 0.17 eV is the correction for the cell's size, mostly for the ions' polarisation beyond it. The motion and its forces are only those within the cell. By the forces that set off that motion, the phonons' mean energy is 85 meV, and so the Huang–Rhys factor is 19. That makes the band 0.86 eV wide at half its height in the cold, and 0.90 eV at 300 K. The two states' parabolas cross 1.4 eV up, which is the classical barrier to capture without light. Any error in DD-RSH-CAM's gap passes into these energies. This capture is at the level (0/−1), 4.55 eV above the valence-band top and 2.71 eV below the conduction-band bottom. That isn't among the levels above, since the state at a charge of 0 misses being stable by 0.35 eV where it comes nearest. In that state, with one unpaired electron and 35% of the atoms' spin on one Si, it has 3 Si at 2.07 to 2.36 Å, where N had 3 Si at 1.73 Å, and lies 0.4 Å off the site.", "That near the conduction-band bottom, and at so high a charge, (−3/−4) may not lie in the gap at all, given the error of the correction for the cell's size.", "In the study in r²SCAN, the last electron at a charge of −4 is bound hardly more deeply, if at all, than one that traps itself in the perfect crystal, which gains 0.35 eV with its self-interaction avoided. So it may belong or pass to the host, and that charge may not be stable.", "At a charge of −4 it has moved so far that it is really an interstitial beside a vacancy."]}, "run_times": ["HSE06 single point, with a search for lower states, in our DFT code, 2 runs (84 atoms): 182 to 377 s each on 8 vCPUs (AMD EPYC, Intel Xeon).", "HSE06 relaxation, with a search for lower states, in our DFT code, 9 runs (84 atoms): 106 to 1,034 s each on 8 vCPUs (AMD EPYC, Intel Xeon).", "HSE06 band edges of the host in our DFT code (28 atoms): 16 s on 16 vCPUs (AMD EPYC).", "HSE06 relaxation of the host's own cell in our DFT code (28 atoms): 45 s on 8 vCPUs (AMD EPYC).", "HSE06 band edges of the host in our DFT code (28 atoms): 135 s on 8 vCPUs (Intel Xeon).", "DD-RSH-CAM single point, with a search for lower states, in our DFT code, 2 runs (84 atoms): 237 to 473 s each on 8 vCPUs (AMD EPYC, Intel Xeon).", "DD-RSH-CAM relaxation, with a search for lower states, in our DFT code, 9 runs (84 atoms): 117 to 1,420 s each on 8 vCPUs (AMD EPYC, Intel Xeon).", "DD-RSH-CAM band edges of the host in our DFT code (28 atoms): 34 s on 16 vCPUs (AMD EPYC).", "DD-RSH-CAM relaxation of the host's own cell in our DFT code (28 atoms): 90 s on 8 vCPUs (AMD EPYC).", "DD-RSH-CAM band edges of the host in our DFT code (28 atoms): 92 s on 8 vCPUs (AMD EPYC).", "HSE06 single point of a reference in our DFT code, 2 runs (2 to 32 atoms): 8 to 83 s each on 8 vCPUs (AMD EPYC).", "r²SCAN single point, with a search for lower states, in our DFT code, 6 runs (84 atoms): 33 to 114 s each on 8 vCPUs (AMD EPYC, Intel Xeon).", "r²SCAN single point of a reference in our DFT code, 2 runs (2 to 32 atoms): 3 to 6 s each on 8 vCPUs (AMD EPYC).", "G₀W₀ of the host in our DFT code (28 atoms): 11 s on 16 vCPUs (AMD EPYC).", "G₀W₀ of a doped supercell in our DFT code, 2 runs (84 atoms): 54 to 56 s each on 16 vCPUs (Intel Xeon)."]}